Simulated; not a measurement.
{"pair": "Nb–Tl", "atomic_numbers": [41, 81], "series": ["Short-range repulsion between Nb and another atom", "Short-range repulsion between Tl and another atom"], "about": "The energy of two neutral atoms as they're pushed together, over that of the separate atoms in the same method. It sets how an ion scatters and slows in plasma etching, sputtering and implantation. Each value is that of the lowest electronic state found with the nuclei at rest. A real collision can be too fast to stay in that state, and can eject electrons, and in a solid the neighbours change the last few eV.", "method": "All-electron calculations in PySCF, spin-unrestricted, with scalar relativity (spin-free X2C), Gaussian nuclei, density fitting and no spin–orbit coupling. The basis is Dyall's uncontracted all-electron triple-zeta one, to which we added even-tempered diffuse functions, and d and f functions in its gaps. It has no counterpoise correction. Of the functionals, r²SCAN is the main one, and only ωB97M-V has a term for dispersion.", "search": "At each distance r²SCAN searched the spins and the numbers of filled σ, π, δ and φ orbitals, in the like double-zeta basis, with real orbitals and the symmetry C2v. It moved one electron at a time, tried the neighbouring distances' configurations and orbitals, and tried opposite spins on the two atoms. The other methods ranked up to twelve of its configurations within 2 eV of its lowest, in that basis. Its own lowest few and each of theirs were then run in the triple-zeta basis, where each method gives its lowest. They all start from r²SCAN's orbitals, so they can miss a state that it puts higher or lacks, as where Hartree–Fock would part the two spins further, or slide into another of the same symmetry. No solution's stability was tested, so one may be a saddle point, and too high. For each free atom, up to eight within 2 eV were run in every method. A d-block atom was also run from every high-spin filling of its s and d orbitals, and of their hybrids. Under about 100 eV, Hartree–Fock then made a like search of its own for the pair, and gives the lower of its two results. MP2 and CCSD(T) weren't run on that search's states.", "correlated_methods": "CCSD(T) is unrestricted MP2 in the triple-zeta basis, plus the difference between CCSD(T) and MP2 in the double-zeta one, without its highest empty orbitals. For the pair it's the lowest over the configurations that are lowest in r²SCAN, ωB97M-V or MP2. A run with an amplitude over 0.6 has broken down, and isn't counted, for the pair or for an atom. CCSD(T) also needs the same Hartree–Fock determinant in both bases. So under 100 eV it isn't given where a jump in the difference between their MP2 correlation energies suggests otherwise, as at about 0.2% of points. MP2 and CCSD(T) correlate the outer 24 of the 122 electrons, and are given only at distances where a gap still lies between those and the rest. In MP2 tests of four heavy pairs that freeze shallow shells, that raised the repulsion by up to 4% at 20 to 110 eV, and by up to 16% at a few eV.", "formulas": "ZBL, Kr–C and Molière aren't calculations of this pair. They're the general screened Coulomb formulas that simulators of sputtering and implantation use, with the last two on Firsov's screening length, as in SDTrimSP's manual (Mutzke et al., report IPP 2019-02).", "numerical_checks": "A sample of 89 pairs was searched again, about twice as widely. Atoms with open d shells are the hardest to search, and there is one such atom in 39 of those pairs, and two in 14. Of the sample's 1845 distances, the second search was over 0.05 eV lower at 5 (at worst by 0.08 eV, for Mg–La at 2.2 Å, or 4% of its energy of 2.11 eV), and the first at 4 (at worst by 0.12 eV, for Br–Zr at 2 Å, or 7.1% of its energy of -1.67 eV). At 24 test geometries of 12 pairs, a much finer grid, exact integrals on the same density, and dropping fewer nearly dependent functions each moved r²SCAN's repulsion by at most 0.004 eV, and at most 0.7%.", "lab_check": "This sort of pair hasn't been checked against measurements, which we have only for pairs of noble gases. Pairs of noble gases missed our check against 26 curves of 14 pairs, which were fitted to the scattering of fast beams between 1954 and 1974, and mostly come from one review (Leonas, Sov. Phys. Usp. 15, 266 (1973)). At the middles of those curves, from 0.4 to 78 eV, r²SCAN's closest approach is off by a mean 5.4% (the mark was 5%, the signed mean is +3.7% and the worst 13%), CCSD(T)'s by 5.4% and the ZBL formula's by 9.7%. In its changes between pairs, of a mean 0.61 Å, r²SCAN is off by 21% (the mark was a third), with the right sign in 219 of the 222 over 0.1 Å.", "doubts": ["All the methods lack spin–orbit coupling, which is strong in Tl. In rough tests of six pairs with W, Pt, Pb or Bi (smeared r²SCAN without spin, in the double-zeta basis), it raised the repulsion by 8 to 48% at 2 to 5 eV, and moved it by up to 5% near 35 eV, and by at most 0.6% over 200 eV. So the last few eV are probably too low, and the free atom's spin needn't be the real one's.", "Some of these results are doubtful; see the notes after them."], "free_atoms_in_r²SCAN": {"Nb": {"spin": 5, "highest_filled_level_eV": -3.63}, "Tl": {"spin": 1, "highest_filled_level_eV": -2.89}}, "energies_eV": [{"distance_Å": 0.35, "r²SCAN": 11096.2, "LDA": 11068.3, "PBE0": 11089.4, "ωB97M-V": 11094.9, "Hartree–Fock": 11114.3, "MP2": 11105.1, "CCSD(T)": 11107.0, "ZBL": 11969.3, "Kr–C": 10624.3, "Molière": 12233.7}, {"distance_Å": 0.4, "r²SCAN": 7637.1, "LDA": 7614.0, "PBE0": 7631.6, "ωB97M-V": 7636.1, "Hartree–Fock": 7652.7, "ZBL": 8212.8, "Kr–C": 7210.0, "Molière": 8685.8}, {"distance_Å": 0.45, "r²SCAN": 5336.5, "LDA": 5318.6, "PBE0": 5332.3, "ωB97M-V": 5335.8, "Hartree–Fock": 5346.8, "ZBL": 5795.9, "Kr–C": 5027.4, "Molière": 6294.7}, {"distance_Å": 0.5, "r²SCAN": 3812.1, "LDA": 3797.6, "PBE0": 3808.7, "ωB97M-V": 3811.3, "Hartree–Fock": 3820.1, "ZBL": 4184.2, "Kr–C": 3584.9, "Molière": 4631.3}, {"distance_Å": 0.6, "r²SCAN": 2097.9, "LDA": 2086.9, "PBE0": 2095.6, "ωB97M-V": 2097.4, "Hartree–Fock": 2105.2, "ZBL": 2298.7, "Kr–C": 1922.0, "Molière": 2588.9}, {"distance_Å": 0.7, "r²SCAN": 1228.7, "LDA": 1219.8, "PBE0": 1226.9, "ωB97M-V": 1228.2, "Hartree–Fock": 1235.6, "ZBL": 1331.3, "Kr–C": 1086.7, "Molière": 1491.5}, {"distance_Å": 0.8, "r²SCAN": 734.1, "LDA": 727.1, "PBE0": 732.7, "ωB97M-V": 733.7, "Hartree–Fock": 740.0, "ZBL": 802.1, "Kr–C": 638.1, "Molière": 877.7}, {"distance_Å": 0.9, "r²SCAN": 448.0, "LDA": 442.5, "PBE0": 446.9, "ωB97M-V": 447.6, "Hartree–Fock": 452.7, "ZBL": 498.7, "Kr–C": 385.0, "Molière": 524.8}, {"distance_Å": 1.0, "r²SCAN": 281.5, "LDA": 277.2, "PBE0": 280.7, "ωB97M-V": 281.2, "Hartree–Fock": 285.7, "MP2": 282.2, "CCSD(T)": 283.1, "ZBL": 318.4, "Kr–C": 236.9, "Molière": 317.8}, {"distance_Å": 1.1, "r²SCAN": 182.1, "LDA": 178.3, "PBE0": 181.4, "ωB97M-V": 181.6, "Hartree–Fock": 185.8, "MP2": 181.7, "CCSD(T)": 182.6, "ZBL": 208.1, "Kr–C": 148.0, "Molière": 194.3}, {"distance_Å": 1.2, "r²SCAN": 120.5, "LDA": 117.1, "PBE0": 120.0, "ωB97M-V": 120.0, "Hartree–Fock": 124.1, "MP2": 120.1, "CCSD(T)": 121.0, "ZBL": 138.9, "Kr–C": 93.47, "Molière": 119.8}, {"distance_Å": 1.3, "r²SCAN": 81.01, "LDA": 78.01, "PBE0": 80.68, "ωB97M-V": 80.71, "Hartree–Fock": 84.66, "MP2": 80.55, "CCSD(T)": 81.49, "ZBL": 94.44, "Kr–C": 59.57, "Molière": 74.42}, {"distance_Å": 1.4, "r²SCAN": 54.64, "LDA": 51.94, "PBE0": 54.46, "ωB97M-V": 54.67, "Hartree–Fock": 58.46, "MP2": 54.21, "CCSD(T)": 55.11, "ZBL": 65.34, "Kr–C": 38.23, "Molière": 46.49}, {"distance_Å": 1.5, "r²SCAN": 36.86, "LDA": 34.46, "PBE0": 36.8, "ωB97M-V": 37.03, "Hartree–Fock": 40.7, "MP2": 36.52, "CCSD(T)": 37.29, "ZBL": 45.92, "Kr–C": 24.68, "Molière": 29.19}, {"distance_Å": 1.6, "r²SCAN": 24.77, "LDA": 22.63, "PBE0": 24.8, "ωB97M-V": 25.02, "Hartree–Fock": 28.46, "MP2": 24.52, "CCSD(T)": 25.14, "ZBL": 32.72, "Kr–C": 16.01, "Molière": 18.41}, {"distance_Å": 1.8, "r²SCAN": 10.85, "LDA": 9.144, "PBE0": 10.95, "ωB97M-V": 11.11, "Hartree–Fock": 13.65, "MP2": 10.73, "CCSD(T)": 11.06, "ZBL": 17.22, "Kr–C": 6.823, "Molière": 7.405}, {"distance_Å": 2.0, "r²SCAN": 3.963, "LDA": 2.829, "PBE0": 4.119, "ωB97M-V": 4.437, "Hartree–Fock": 6.183, "MP2": 3.697, "CCSD(T)": 4.183, "ZBL": 9.423, "Kr–C": 2.944, "Molière": 3.016}, {"distance_Å": 2.2, "r²SCAN": 0.512, "LDA": -0.415, "PBE0": 0.682, "ωB97M-V": 0.994, "Hartree–Fock": 2.497, "MP2": 0.332, "CCSD(T)": 0.696, "ZBL": 5.307, "Kr–C": 1.284, "Molière": 1.241}, {"distance_Å": 2.4, "r²SCAN": -1.048, "LDA": -1.835, "PBE0": -0.871, "ωB97M-V": -0.557, "Hartree–Fock": 0.763, "MP2": -1.106, "CCSD(T)": -0.87, "ZBL": 3.054, "Kr–C": 0.564, "Molière": 0.515}, {"distance_Å": 2.6, "r²SCAN": -1.651, "LDA": -2.341, "PBE0": -1.464, "ωB97M-V": -1.136, "Hartree–Fock": -0.01, "MP2": -1.589, "CCSD(T)": -1.463, "ZBL": 1.786, "Kr–C": 0.25, "Molière": 0.215}], "closest_approach": {"about": "The turning point of a head-on collision with that energy in the centre-of-mass frame, by interpolating each method's energies.", "values": [{"energy_eV": 1, "distance_Å": {"r²SCAN": 2.16, "LDA": 2.094, "PBE0": 2.173, "ωB97M-V": 2.199, "Hartree–Fock": 2.365, "MP2": 2.144, "CCSD(T)": 2.174, "ZBL": 2.822, "Kr–C": 2.261, "Molière": 2.249}, "formulas'_errors_in_%_of_r²SCAN's_distance": {"ZBL": 30.6, "Kr–C": 4.7, "Molière": 4.1}, "of_the_methods_but_Hartree–Fock": {"spread_in_%_of_r²SCAN's_distance": 4.9, "against_ZBL": "all stop the atoms closer together"}}, {"energy_eV": 3, "distance_Å": {"r²SCAN": 2.043, "LDA": 1.992, "PBE0": 2.051, "ωB97M-V": 2.067, "Hartree–Fock": 2.163, "MP2": 2.031, "CCSD(T)": 2.053, "ZBL": 2.407, "Kr–C": 1.996, "Molière": 2.001}, "formulas'_errors_in_%_of_r²SCAN's_distance": {"ZBL": 17.8, "Kr–C": -2.3, "Molière": -2.0}, "of_the_methods_but_Hartree–Fock": {"spread_in_%_of_r²SCAN's_distance": 3.6, "against_ZBL": "all stop the atoms closer together"}}, {"energy_eV": 10, "distance_Å": {"r²SCAN": 1.818, "LDA": 1.781, "PBE0": 1.821, "ωB97M-V": 1.825, "Hartree–Fock": 1.881, "MP2": 1.815, "CCSD(T)": 1.823, "ZBL": 1.98, "Kr–C": 1.71, "Molière": 1.734}, "formulas'_errors_in_%_of_r²SCAN's_distance": {"ZBL": 8.9, "Kr–C": -6.0, "Molière": -4.7}, "of_the_methods_but_Hartree–Fock": {"spread_in_%_of_r²SCAN's_distance": 2.4, "against_ZBL": "all stop the atoms closer together"}}, {"energy_eV": 30, "distance_Å": {"r²SCAN": 1.552, "LDA": 1.533, "PBE0": 1.552, "ωB97M-V": 1.554, "Hartree–Fock": 1.585, "MP2": 1.55, "CCSD(T)": 1.555, "ZBL": 1.626, "Kr–C": 1.455, "Molière": 1.494}, "formulas'_errors_in_%_of_r²SCAN's_distance": {"ZBL": 4.8, "Kr–C": -6.2, "Molière": -3.7}, "of_the_methods_but_Hartree–Fock": {"spread_in_%_of_r²SCAN's_distance": 1.4, "against_ZBL": "all stop the atoms closer together"}}, {"energy_eV": 100, "distance_Å": {"r²SCAN": 1.247, "LDA": 1.239, "PBE0": 1.246, "ωB97M-V": 1.246, "Hartree–Fock": 1.256, "MP2": 1.246, "CCSD(T)": 1.248, "ZBL": 1.285, "Kr–C": 1.185, "Molière": 1.238}, "formulas'_errors_in_%_of_r²SCAN's_distance": {"ZBL": 3.1, "Kr–C": -4.9, "Molière": -0.7}, "of_the_methods_but_Hartree–Fock": {"spread_in_%_of_r²SCAN's_distance": 0.7, "against_ZBL": "all stop the atoms closer together"}}, {"energy_eV": 300, "distance_Å": {"r²SCAN": 0.986, "LDA": 0.983, "PBE0": 0.985, "ωB97M-V": 0.986, "Hartree–Fock": 0.989, "ZBL": 1.014, "Kr–C": 0.951, "Molière": 1.012}, "formulas'_errors_in_%_of_r²SCAN's_distance": {"ZBL": 2.8, "Kr–C": -3.6, "Molière": 2.6}, "of_the_methods_but_Hartree–Fock": {"spread_in_%_of_r²SCAN's_distance": 0.3, "against_ZBL": "all stop the atoms closer together"}}, {"energy_eV": 1000, "distance_Å": {"r²SCAN": 0.74, "LDA": 0.738, "PBE0": 0.739, "ωB97M-V": 0.739, "Hartree–Fock": 0.741, "ZBL": 0.756, "Kr–C": 0.715, "Molière": 0.775}, "formulas'_errors_in_%_of_r²SCAN's_distance": {"ZBL": 2.2, "Kr–C": -3.3, "Molière": 4.8}, "of_the_methods_but_Hartree–Fock": {"spread_in_%_of_r²SCAN's_distance": 0.2, "against_ZBL": "all stop the atoms closer together"}}, {"energy_eV": 3000, "distance_Å": {"r²SCAN": 0.538, "LDA": 0.538, "PBE0": 0.538, "ωB97M-V": 0.538, "Hartree–Fock": 0.539, "ZBL": 0.554, "Kr–C": 0.528, "Molière": 0.574}, "formulas'_errors_in_%_of_r²SCAN's_distance": {"ZBL": 2.9, "Kr–C": -2.0, "Molière": 6.6}, "of_the_methods_but_Hartree–Fock": {"spread_in_%_of_r²SCAN's_distance": 0.1, "against_ZBL": "all stop the atoms closer together"}}]}, "momentum_transfer_cross_section": {"about": "The classical scattering integral of 1 − cos θ over the impact area, at that energy in the centre-of-mass frame, by our own quadrature. A calculated curve counts only where it's positive, so the pair's attraction is left out. The nuclear stopping is the energy that the moving atom loses to one at rest, integrated over the impact area, and so is that area times half its loss in a head-on collision. It's for the elements' mean masses, and leaves out electronic stopping.", "values": [{"energy_eV": 100, "area_Å²": {"r²SCAN": 5.64, "LDA": 5.55, "PBE0": 5.63, "ωB97M-V": 5.63, "Hartree–Fock": 5.75, "MP2": 5.62, "CCSD(T)": 5.65, "ZBL": 5.96, "Kr–C": 4.99, "Molière": 5.37}, "formulas'_errors_in_%_of_r²SCAN's_area": {"ZBL": 5.7, "Kr–C": -11.5, "Molière": -4.6}, "nuclear_stopping": {"Nb on Tl": {"energy_in_the_laboratory_eV": 145, "eV_Å²": {"r²SCAN": 352.0, "ZBL": 372.0}}, "Tl on Nb": {"energy_in_the_laboratory_eV": 320, "eV_Å²": {"r²SCAN": 775.0, "ZBL": 819.0}}}}, {"energy_eV": 300, "area_Å²": {"r²SCAN": 3.59, "LDA": 3.56, "PBE0": 3.58, "ωB97M-V": 3.58, "Hartree–Fock": 3.61, "ZBL": 3.77, "Kr–C": 3.29, "Molière": 3.68}, "formulas'_errors_in_%_of_r²SCAN's_area": {"ZBL": 5.2, "Kr–C": -8.1, "Molière": 2.5}, "nuclear_stopping": {"Nb on Tl": {"energy_in_the_laboratory_eV": 436, "eV_Å²": {"r²SCAN": 672.0, "ZBL": 708.0}}, "Tl on Nb": {"energy_in_the_laboratory_eV": 960, "eV_Å²": {"r²SCAN": 1480.0, "ZBL": 1560.0}}}}, {"energy_eV": 1000, "area_Å²": {"r²SCAN": 2.06, "LDA": 2.05, "PBE0": 2.06, "ωB97M-V": 2.06, "Hartree–Fock": 2.07, "ZBL": 2.16, "Kr–C": 1.93, "Molière": 2.24}, "formulas'_errors_in_%_of_r²SCAN's_area": {"ZBL": 4.6, "Kr–C": -6.5, "Molière": 8.5}, "nuclear_stopping": {"Nb on Tl": {"energy_in_the_laboratory_eV": 1455, "eV_Å²": {"r²SCAN": 1290.0, "ZBL": 1350.0}}, "Tl on Nb": {"energy_in_the_laboratory_eV": 3200, "eV_Å²": {"r²SCAN": 2840.0, "ZBL": 2970.0}}}}, {"energy_eV": 3000, "area_Å²": {"r²SCAN": 1.15, "LDA": 1.14, "PBE0": 1.15, "ωB97M-V": 1.15, "Hartree–Fock": 1.15, "ZBL": 1.2, "Kr–C": 1.09, "Molière": 1.29}, "formulas'_errors_in_%_of_r²SCAN's_area": {"ZBL": 5.1, "Kr–C": -5.1, "Molière": 12.6}, "nuclear_stopping": {"Nb on Tl": {"energy_in_the_laboratory_eV": 4364, "eV_Å²": {"r²SCAN": 2150.0, "ZBL": 2260.0}}, "Tl on Nb": {"energy_in_the_laboratory_eV": 9600, "eV_Å²": {"r²SCAN": 4730.0, "ZBL": 4970.0}}}}]}, "electronic_states": {"about": "In r²SCAN. The screening is the energy as a share of the bare nuclei's repulsion. The spin is the excess of electrons with one spin over those with the other, or 2S. Where S² is well over S(S + 1), the determinant mixes several spin states, and its spin needn't be the true ground state's. Other methods' spins are given where their lowest configuration's differs. A dipole is positive if the second atom's end is. The next configuration's energy is over the lowest's, and is given only where one that was run lies within 1 eV. It has to differ in its numbers of σ, π, δ or φ electrons, or of doubly filled orbitals.", "values": [{"distance_Å": 0.35, "screening": 0.0812, "electrons": "42 σ, 48 π, 24 δ, 8 φ", "spin": 0, "S²": 0.48, "highest_filled_level_eV": -3.14, "dipole_D": -1.15, "next_configuration_eV": 0.39, "starts_tried": 21}, {"distance_Å": 0.4, "screening": 0.0639, "electrons": "42 σ, 49 π, 24 δ, 7 φ", "S²": 2.01, "highest_filled_level_eV": -2.45, "dipole_D": -3.81, "spin_in_other_methods": {"Hartree–Fock": 4}, "next_configuration_eV": 0.64, "starts_tried": 28}, {"distance_Å": 0.45, "screening": 0.0502, "electrons": "42 σ, 50 π, 24 δ, 6 φ", "S²": 2.83, "highest_filled_level_eV": -2.47, "dipole_D": -1.43, "spin_in_other_methods": {"PBE0": 4, "Hartree–Fock": 4}, "next_configuration_eV": 0.11, "starts_tried": 27}, {"distance_Å": 0.5, "screening": 0.0399, "electrons": "43 σ, 51 π, 24 δ, 4 φ", "S²": 2.24, "highest_filled_level_eV": -3.64, "dipole_D": -3.22, "next_configuration_eV": 0.26, "starts_tried": 23}, {"distance_Å": 0.6, "screening": 0.0263, "electrons": "44 σ, 50 π, 24 δ, 4 φ", "S²": 2.01, "highest_filled_level_eV": -3.36, "dipole_D": -5.08, "next_configuration_eV": 0.12, "starts_tried": 23}, {"distance_Å": 0.7, "screening": 0.018, "electrons": "44 σ, 52 π, 22 δ, 4 φ", "S²": 2.01, "highest_filled_level_eV": -4.62, "dipole_D": -5.98, "next_configuration_eV": 0.06, "starts_tried": 20}, {"distance_Å": 0.8, "screening": 0.0123, "electrons": "44 σ, 52 π, 22 δ, 4 φ", "highest_filled_level_eV": -4.4, "dipole_D": -5.63, "next_configuration_eV": 0.25, "starts_tried": 21}, {"distance_Å": 0.9, "screening": 0.00843, "electrons": "44 σ, 52 π, 22 δ, 4 φ", "highest_filled_level_eV": -4.3, "dipole_D": -5.85, "next_configuration_eV": 0.04, "starts_tried": 20}, {"distance_Å": 1.0, "screening": 0.00589, "electrons": "44 σ, 51 π, 23 δ, 4 φ", "S²": 2.07, "highest_filled_level_eV": -3.76, "dipole_D": -4.77, "spin_in_other_methods": {"Hartree–Fock": 4, "MP2": 0, "CCSD(T)": 0}, "next_configuration_eV": 0.27, "starts_tried": 23}, {"distance_Å": 1.1, "screening": 0.00419, "electrons": "44 σ, 51 π, 23 δ, 4 φ", "S²": 2.09, "highest_filled_level_eV": -3.72, "dipole_D": -5.17, "spin_in_other_methods": {"Hartree–Fock": 4}, "next_configuration_eV": 0.33, "starts_tried": 26}, {"distance_Å": 1.2, "screening": 0.00302, "electrons": "44 σ, 51 π, 23 δ, 4 φ", "S²": 2.22, "highest_filled_level_eV": -3.74, "dipole_D": -5.27, "spin_in_other_methods": {"Hartree–Fock": 4}, "next_configuration_eV": 0.18, "starts_tried": 25}, {"distance_Å": 1.3, "screening": 0.0022, "electrons": "45 σ, 51 π, 22 δ, 4 φ", "spin": 4, "S²": 6.02, "highest_filled_level_eV": -4.42, "dipole_D": -2.23, "next_configuration_eV": 0.04, "starts_tried": 21}, {"distance_Å": 1.4, "screening": 0.0016, "electrons": "45 σ, 51 π, 22 δ, 4 φ", "spin": 4, "S²": 6.04, "highest_filled_level_eV": -4.23, "dipole_D": -2.3, "next_configuration_eV": 0.35, "starts_tried": 22}, {"distance_Å": 1.5, "screening": 0.00116, "electrons": "45 σ, 51 π, 22 δ, 4 φ", "spin": 4, "S²": 6.06, "highest_filled_level_eV": -4.05, "dipole_D": -2.22, "next_configuration_eV": 0.43, "starts_tried": 17}, {"distance_Å": 1.6, "screening": 0.000829, "electrons": "45 σ, 51 π, 22 δ, 4 φ", "spin": 4, "S²": 6.07, "highest_filled_level_eV": -3.91, "dipole_D": -2.07, "next_configuration_eV": 0.5, "starts_tried": 16}, {"distance_Å": 1.8, "screening": 0.000408, "electrons": "45 σ, 51 π, 22 δ, 4 φ", "spin": 4, "S²": 6.1, "highest_filled_level_eV": -3.7, "dipole_D": -1.58, "spin_in_other_methods": {"Hartree–Fock": 6}, "next_configuration_eV": 0.2, "starts_tried": 20}, {"screening": 0.000166, "electrons": "46 σ, 50 π, 22 δ, 4 φ", "spin": 6, "S²": 12.01, "highest_filled_level_eV": -3.98, "dipole_D": -0.66, "next_configuration_eV": 0.39, "starts_tried": 19}, {"distance_Å": 2.2, "screening": 2.36e-05, "electrons": "46 σ, 50 π, 22 δ, 4 φ", "spin": 6, "S²": 12.01, "highest_filled_level_eV": -3.82, "dipole_D": -0.87, "next_configuration_eV": 0.59, "starts_tried": 18}, {"distance_Å": 2.4, "screening": -5.26e-05, "electrons": "46 σ, 50 π, 22 δ, 4 φ", "spin": 6, "S²": 12.01, "highest_filled_level_eV": -3.65, "dipole_D": -0.91, "next_configuration_eV": 0.71, "starts_tried": 19}, {"distance_Å": 2.6, "screening": -8.97e-05, "electrons": "46 σ, 50 π, 22 δ, 4 φ", "spin": 6, "S²": 12.01, "highest_filled_level_eV": -3.53, "dipole_D": -0.79, "next_configuration_eV": 0.79, "starts_tried": 19}]}, "convergence_with_the_basis": [{"distance_Å": 0.5, "r²SCAN_eV": {"double_zeta": 3838.7, "triple_zeta": 3812.1, "quadruple_zeta": 3804.7}, "triple_over_quadruple_in_%": 0.2}, {"distance_Å": 1.0, "r²SCAN_eV": {"double_zeta": 285.1, "triple_zeta": 281.5, "quadruple_zeta": 280.0}, "triple_over_quadruple_in_%": 0.6}, {"distance_Å": 1.6, "r²SCAN_eV": {"double_zeta": 25.23, "triple_zeta": 24.77, "quadruple_zeta": 24.63}, "triple_over_quadruple_in_%": 0.6}, {"distance_Å": 2.0, "r²SCAN_eV": {"double_zeta": 4.035, "triple_zeta": 3.963, "quadruple_zeta": 3.942}, "triple_over_quadruple_in_%": 0.5}], "against_VASP": {"about": "How close VASP's PAW files can come. These are other runs than those above: r²SCAN without spin and with Fermi smearing of 0.3 eV, for the pair and its atoms, so that both codes treat spin and occupations alike. The values are free energies. VASP had its PBE-made files, a cubic box of 11 Å and the stated cutoff. Its error is against PySCF with all electrons, and includes those of its frozen cores, its overlapping spheres, its cutoff and its box, and that of PySCF's basis. The box's reached 3.5% in tests with Cs, at 3 eV. VASP's error is given as a percentage only where the all-electron repulsion is over 3 eV. A null is a run that didn't converge or finish, as VASP's may not where its spheres overlap far.", "values": [{"distance_Å": 1.1, "all_electrons_eV": 180.1, "VASP_eV": {"Nb_pv and Tl at 400 eV": 35.7, "Nb_sv and Tl_d at 400 eV": 139.9, "Nb_sv_GW and Tl_sv_GW at 900 eV": 194.5}, "error_in_%": {"Nb_pv and Tl at 400 eV": -80.2, "Nb_sv and Tl_d at 400 eV": -22.3, "Nb_sv_GW and Tl_sv_GW at 900 eV": 8.0}}, {"distance_Å": 1.2, "all_electrons_eV": 118.5, "VASP_eV": {"Nb_pv and Tl at 400 eV": 26.36, "Nb_sv and Tl_d at 400 eV": 101.5, "Nb_sv_GW and Tl_sv_GW at 900 eV": 126.0}, "error_in_%": {"Nb_pv and Tl at 400 eV": -77.8, "Nb_sv and Tl_d at 400 eV": -14.4, "Nb_sv_GW and Tl_sv_GW at 900 eV": 6.3}}, {"distance_Å": 1.3, "all_electrons_eV": 79.16, "VASP_eV": {"Nb_pv and Tl at 400 eV": 20.59, "Nb_sv and Tl_d at 400 eV": 71.69, "Nb_sv_GW and Tl_sv_GW at 900 eV": 82.75}, "error_in_%": {"Nb_pv and Tl at 400 eV": -74.0, "Nb_sv and Tl_d at 400 eV": -9.4, "Nb_sv_GW and Tl_sv_GW at 900 eV": 4.5}}, {"distance_Å": 1.4, "all_electrons_eV": 53.21, "VASP_eV": {"Nb_pv and Tl at 400 eV": 17.04, "Nb_sv and Tl_d at 400 eV": 49.61, "Nb_sv_GW and Tl_sv_GW at 900 eV": 54.81}, "error_in_%": {"Nb_pv and Tl at 400 eV": -68.0, "Nb_sv and Tl_d at 400 eV": -6.8, "Nb_sv_GW and Tl_sv_GW at 900 eV": 3.0}}, {"distance_Å": 1.5, "all_electrons_eV": 35.69, "VASP_eV": {"Nb_pv and Tl at 400 eV": 14.52, "Nb_sv and Tl_d at 400 eV": 34.01, "Nb_sv_GW and Tl_sv_GW at 900 eV": 36.3}, "error_in_%": {"Nb_pv and Tl at 400 eV": -59.3, "Nb_sv and Tl_d at 400 eV": -4.7, "Nb_sv_GW and Tl_sv_GW at 900 eV": 1.7}}, {"distance_Å": 1.6, "all_electrons_eV": 23.69, "VASP_eV": {"Nb_pv and Tl at 400 eV": 12.27, "Nb_sv and Tl_d at 400 eV": 23.06, "Nb_sv_GW and Tl_sv_GW at 900 eV": 23.89}, "error_in_%": {"Nb_pv and Tl at 400 eV": -48.2, "Nb_sv and Tl_d at 400 eV": -2.6, "Nb_sv_GW and Tl_sv_GW at 900 eV": 0.9}}, {"distance_Å": 1.8, "all_electrons_eV": 9.664, "VASP_eV": {"Nb_pv and Tl at 400 eV": 7.617, "Nb_sv and Tl_d at 400 eV": 9.794, "Nb_sv_GW and Tl_sv_GW at 900 eV": 9.719}, "error_in_%": {"Nb_pv and Tl at 400 eV": -21.2, "Nb_sv and Tl_d at 400 eV": 1.3, "Nb_sv_GW and Tl_sv_GW at 900 eV": 0.6}}, {"distance_Å": 2.0, "all_electrons_eV": 3.05, "VASP_eV": {"Nb_pv and Tl at 400 eV": 3.31, "Nb_sv and Tl_d at 400 eV": 3.16, "Nb_sv_GW and Tl_sv_GW at 900 eV": 3.083}, "error_in_%": {"Nb_pv and Tl at 400 eV": 8.5, "Nb_sv and Tl_d at 400 eV": 3.6, "Nb_sv_GW and Tl_sv_GW at 900 eV": 1.1}}, {"distance_Å": 2.2, "all_electrons_eV": 0.037, "VASP_eV": {"Nb_pv and Tl at 400 eV": 0.375, "Nb_sv and Tl_d at 400 eV": 0.082, "Nb_sv_GW and Tl_sv_GW at 900 eV": 0.061}}, {"distance_Å": 2.4, "all_electrons_eV": -1.26, "VASP_eV": {"Nb_pv and Tl at 400 eV": -1.118, "Nb_sv and Tl_d at 400 eV": -1.233, "Nb_sv_GW and Tl_sv_GW at 900 eV": -1.237}}]}, "notes_on_the_results": {"doubts": ["At 0.35 Å a coupled-cluster amplitude is over 0.25, so one determinant describes the pair poorly, and MP2 and CCSD(T) are less sure there."]}, "run_times": ["a free atom's levels in PySCF, in r²SCAN and then Hartree–Fock, to choose its frozen core, 2 runs (1 atoms): 9 to 13 s each on 16 vCPUs (AMD EPYC).", "all-electron runs of a free atom in PySCF: a search of its configurations in r²SCAN, and then LDA, PBE0, ωB97M-V, Hartree–Fock, MP2 and CCSD(T), 2 runs (1 atoms): 54 to 273 s each on 16 vCPUs (AMD EPYC).", "all-electron runs of the pair at each distance in PySCF: a search of its configurations in r²SCAN, and then LDA, PBE0, ωB97M-V, Hartree–Fock, MP2 and CCSD(T) (2 atoms): 14,480 s on 32 vCPUs (AMD EPYC).", "a search of the pair's configurations, in all-electron Hartree–Fock in PySCF (2 atoms): 7,257 s on 32 vCPUs (AMD EPYC).", "all-electron runs of a free atom in PySCF, from each high-spin filling of its s and d orbitals: r²SCAN, LDA, PBE0, ωB97M-V, Hartree–Fock, MP2 and CCSD(T) (1 atoms): 229 s on 16 vCPUs (AMD EPYC).", "all-electron r²SCAN single points without spin in PySCF, of the pair and its atoms (2 atoms): 359 s on 16 vCPUs (AMD EPYC)."]}